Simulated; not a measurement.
{"material": "MgLa on ZnO(0001)", "family": "contacts to zinc oxide and gallium oxide", "design": {"semiconductor": "ZnO", "face": "(0001)", "contact": "MgLa"}, "name": "MgLa on ZnO(0001)", "semiconductor": "ZnO", "semiconductor_face": "(0001)", "contact": "MgLa", "contact_structure": "relaxed from COD 1523871", "contact_space_group": "Pm-3m", "spin": "none, so any magnetic order is left out", "terminating_element": null, "segregated_element": null, "method": "Periodic cells of alternating semiconductor and contact, each with two interfaces and its own orientation of the contact, which takes the strain. The learned potential PET-MAD chose each cell's endings and arrangement. Our DFT code then relaxed all but the semiconductor's middle in r²SCAN (PAW, 480 eV). A barrier joins r²SCAN's Fermi level to the bulk's HSE06 band edges through the electrostatic potential in that middle, with spin–orbit coupling in the valence edge. It is the named face's, and the interface energy is the mean of that face's and the opposite one's. The interface energy is against the bulk semiconductor and the strained contact, whose strain energy is the learned potential's, at the chemical potentials given, which are in the middle of any range that is left free, and against the pure element for any added atoms. That with no reservoir has each cell at the potentials that favour it least, of those that the two crystals allow. A relaxation has settled once its forces are under 0.12 eV/Å and the next step promises under 0.03 eV, or once they are under 0.35 eV/Å and two steps have gained under 0.03 eV.", "check_against_measurements": {"summary": "This method failed its comparison with measurements on such contacts. Against published electron barriers of 28 contacts on ZnO and β-Ga₂O₃, it was 0.57 eV off (root mean square), and 0.28 eV too low on average. The difference between two contacts was 0.75 eV off, which is worse than the 0.25 eV of predicting none, as it makes barriers vary with the metal far more than measured ones do. Compounds and interface energies are unchecked. That comparison came before the search was made to favour stoichiometric faces, and a rerun of most of its cases was still worse than predicting none. The calculated gaps of ZnO and β-Ga₂O₃ are only 2.50 and 4.19 eV, against a measured 3.35 (as quoted in Allen's thesis, University of Canterbury, 2008) and 4.88 (as quoted by Mock et al., Physical Review B 96, 245205, 2017), so hole barriers are probably too low. So these values are this method's, and aren't known to be a real contact's.", "properties": {}}, "notes": ["on this polar face the barrier is rough, as the potential's slope in the semiconductor's middle is followed in a straight line to the face", "every interface is clean and at 0 K; the search lets the outer 3 to 4 Å of each crystal mix, which for a reactive metal can take up most or all of the contact, as that may be only 11 Å thick", "the search is short and can miss the lowest arrangement, and the barriers have no image lowering or band bending", "the k-mesh is shifted to leave out the zone's centre, so states at a band's very edge aren't sampled; a negative barrier means that the Fermi level lies in the band, and its size is rough", "VASP supplied the band edges' small steps from the k-mesh to the true extrema, and the spin–orbit shift", "in choosing the cells, any more or less O than a stoichiometric face has was priced at whichever end of the semiconductor's range of chemical potentials favours it least", "the search could add or remove outer atoms, so the element that meets the contact needn't be the one that usually ends this face"], "caution": "Some of these results are doubtful; see the notes after them.", "electron_barrier_eV": -0.17, "hole_barrier_eV": 2.67, "hse06_band_gap_eV": 2.5, "interface_energy_J_per_m2": -8.42, "interface_energy_with_no_reservoir_J_per_m2": -5.98, "values_are": "means over the cells", "cells_without_a_result": 0, "barrier_standard_error_eV": 0.27, "barrier_standard_error_is": "from the 0.27 eV by which such a contact's cells usually scatter", "chemical_potentials_against_the_elements_eV": {"Zn": -1.64, "O": -1.64, "Mg": -0.13, "La": -0.13}, "cells": [{"contact_face": "(111)", "contact_strains_percent": [-0.3, -0.3], "area_angstrom2": 27.3, "formula": "La7Mg6O32Zn27", "electron_barrier_eV": -0.17, "hole_barrier_eV": 2.67, "interface_energy_J_per_m2": -8.42, "rough_electron_barrier_at_the_opposite_face_eV": -0.09, "depth_of_the_deepest_atom_whose_bonding_differs_from_the_bulks_angstrom": 5.2, "k_mesh": [6, 6, 1], "largest_force_eV_per_angstrom": 0.102, "relaxation_settled": true, "thickest_mixed_layer_angstrom": 4.7, "contact_atoms": 13, "contact_atoms_over_3.6_angstrom_from_the_semiconductors": 1, "structure_from_the_learned_potential": {"lattice_angstrom": [[0.0, 5.61, 0.0], [-4.858, -2.805, 0.0], [-0.626, -2.029, 37.233]], "species": ["Mg", "O", "La", "O", "O", "Mg", "O", "La", "Zn", "Zn", "Zn", "O", "O", "O", "Zn", "Zn", "Zn", "O", "O", "O", "Zn", "Zn", "Zn", "O", "O", "O", "Zn", "Zn", "Zn", "O", "O", "O", "Zn", "Zn", "Zn", "O", "O", "O", "Zn", "Zn", "Zn", "O", "O", "O", "Zn", "Zn", "Zn", "Zn", "Zn", "Zn", "O", "O", "Zn", "Zn", "O", "Zn", "La", "O", "O", "Mg", "O", "La", "O", "O", "Mg", "La", "O", "O", "Mg", "La", "Mg", "La"], "cartesian_positions_angstrom": [[-3.464, -1.606, -15.14], [-4.69, 2.795, -14.041], [-1.859, 1.224, -13.856], [-1.844, 3.681, -13.817], [-4.043, -0.095, -13.902], [-0.124, 4.051, -12.75], [-3.201, 1.749, -11.987], [-3.394, -1.654, -12.011], [-3.136, 1.006, -10.089], [-1.225, -0.626, -10.103], [-0.539, 2.253, -10.022], [-3.24, 1.854, -8.239], [-1.575, 4.665, -8.145], [-0.038, 1.889, -8.113], [-4.812, 2.813, -7.515], [-3.235, -0.026, -7.51], [-1.679, 2.81, -7.475], [-3.237, -0.001, -5.55], [0.01, 0.001, -5.55], [-1.631, 2.807, -5.526], [-0.001, 1.87, -4.9], [-1.614, 4.682, -4.898], [-3.245, 1.861, -4.888], [0.0, 1.87, -2.929], [-1.619, 4.675, -2.929], [-3.239, 1.87, -2.929], [-3.239, 0.0, -2.296], [0.0, 0.0, -2.296], [-1.619, 2.805, -2.296], [-3.239, 0.0, -0.316], [0.0, 0.0, -0.316], [-1.619, 2.805, -0.316], [0.0, 1.87, 0.316], [-1.619, 4.675, 0.316], [-3.239, 1.87, 0.316], [0.0, 1.87, 2.296], [-1.619, 4.675, 2.296], [-3.239, 1.87, 2.296], [-3.239, 0.0, 2.929], [0.0, 0.0, 2.929], [-1.619, 2.805, 2.929], [-3.254, -0.009, 4.949], [-0.008, 0.023, 4.912], [-1.605, 2.79, 4.92], [-0.036, 1.86, 5.642], [-1.6, 4.651, 5.494], [-3.238, 1.893, 5.496], [-0.113, 0.402, 7.88], [-3.486, -0.224, 7.658], [-1.116, 3.013, 8.392], [-1.612, 4.752, 7.526], [-3.465, 1.837, 7.474], [-3.09, 1.768, 9.386], [-3.7, -0.583, 10.17], [-4.576, -2.441, 9.974], [-1.254, 1.623, 10.85], [-4.624, 1.892, 12.045], [-1.754, 0.428, 12.354], [0.264, 2.292, 12.12], [-2.897, -0.892, 13.262], [-3.42, 2.851, 13.753], [-1.123, 1.859, 14.284], [-1.14, 4.257, 14.344], [-3.711, 0.016, 14.815], [-4.214, 1.874, 15.291], [-2.457, -0.97, 16.422], [-2.542, 2.166, 16.526], [-0.337, 0.272, 16.567], [-0.942, 1.829, 17.79], [-4.082, 2.031, 18.605], [-2.52, -0.781, 19.922], [-0.861, 1.982, 21.314]]}, "structure_relaxed_in_r2scan": {"lattice_angstrom": [[0.0, 5.61, 0.0], [-4.858, -2.805, 0.0], [-0.606, -2.024, 37.402]], "species": ["Mg", "O", "La", "O", "O", "Mg", "O", "La", "Zn", "Zn", "Zn", "O", "O", "O", "Zn", "Zn", "Zn", "O", "O", "O", "Zn", "Zn", "Zn", "O", "O", "O", "Zn", "Zn", "Zn", "O", "O", "O", "Zn", "Zn", "Zn", "O", "O", "O", "Zn", "Zn", "Zn", "O", "O", "O", "Zn", "Zn", "Zn", "Zn", "Zn", "Zn", "O", "O", "Zn", "Zn", "O", "Zn", "La", "O", "O", "Mg", "O", "La", "O", "O", "Mg", "La", "O", "O", "Mg", "La", "Mg", "La"], "cartesian_positions_angstrom": [[-3.519, -1.626, -15.177], [-4.706, 2.76, -14.053], [-1.881, 1.2, -13.882], [-1.88, 3.682, -13.891], [-4.143, -0.137, -13.945], [-0.159, 4.03, -12.763], [-3.224, 1.688, -12.008], [-3.418, -1.664, -12.085], [-3.156, 0.974, -10.107], [-1.245, -0.643, -10.088], [-0.404, 2.241, -9.961], [-3.223, 1.879, -8.253], [-1.548, 4.681, -8.122], [-0.043, 1.9, -8.036], [-4.793, 2.817, -7.505], [-3.213, -0.001, -7.535], [-1.682, 2.828, -7.466], [-3.226, 0.009, -5.559], [0.019, 0.007, -5.532], [-1.629, 2.817, -5.507], [0.009, 1.882, -4.914], [-1.609, 4.694, -4.903], [-3.238, 1.865, -4.891], [0.0, 1.87, -2.929], [-1.619, 4.675, -2.929], [-3.239, 1.87, -2.929], [-3.239, 0.0, -2.296], [0.0, 0.0, -2.296], [-1.619, 2.805, -2.296], [-3.239, 0.0, -0.316], [0.0, 0.0, -0.316], [-1.619, 2.805, -0.316], [0.0, 1.87, 0.316], [-1.619, 4.675, 0.316], [-3.239, 1.87, 0.316], [0.0, 1.87, 2.296], [-1.619, 4.675, 2.296], [-3.239, 1.87, 2.296], [-3.239, 0.0, 2.929], [0.0, 0.0, 2.929], [-1.619, 2.805, 2.929], [-3.222, 0.036, 4.902], [0.002, 0.032, 4.892], [-1.59, 2.824, 4.927], [0.026, 1.906, 5.592], [-1.608, 4.683, 5.549], [-3.216, 1.92, 5.54], [-0.156, 0.586, 7.702], [-3.654, -0.112, 7.782], [-1.065, 3.807, 8.986], [-1.705, 4.98, 7.524], [-3.614, 1.865, 7.476], [-2.983, 2.271, 9.274], [-4.406, -0.625, 10.207], [-4.894, -2.582, 9.896], [-2.002, 0.485, 10.451], [-4.527, 1.869, 12.059], [-1.701, 0.323, 12.388], [0.336, 2.314, 12.254], [-2.831, -0.93, 13.347], [-3.304, 2.791, 13.775], [-1.028, 1.829, 14.185], [-1.034, 4.25, 14.419], [-3.659, -0.091, 14.97], [-4.082, 1.81, 15.332], [-2.33, -1.08, 16.469], [-2.357, 2.1, 16.526], [-0.163, 0.123, 16.719], [-0.91, 1.663, 17.841], [-4.015, 1.998, 18.698], [-2.473, -0.799, 20.022], [-0.891, 1.952, 21.482]]}}], "notes_on_the_results": {"notes": ["in cell 1 one or more of the contact's atoms have at least four O neighbours, as in their oxide, which the mixed layer's thickness can miss; the barrier is that of this reacted interface", "in cell 1 the two interfaces together hold much more O than the semiconductor's formula gives, as the search could add and remove atoms; a real contact with less O to draw on could have another barrier", "at electron barriers under 0.37 eV the Fermi level is inside r²SCAN's own conduction band, whose electrons may hold the barrier up", "in its cell the two crystals have mixed, so the interface isn't abrupt: the barrier there is that of the mixed layer found, and not of the contact's own crystal and face, and the interface energy includes the heat of that reaction, as far as this thin cell and short search let it go", "the search could add or remove atoms at the chemical potentials given, as if from a reservoir, and the interface energy includes what that gained; had the two crystals been their only source, with pure elements left over, the same cells would give −5.98 J/m², or less if those elements reacted in turn"]}, "run_times": ["structure search with the learned potential PET-MAD, 2 runs (72 to 107 atoms): 385 to 622 s each on 16 vCPUs (AMD EPYC).", "r²SCAN relaxation in our DFT code (72 atoms): 111 s on 16 vCPUs (AMD EPYC).", "r²SCAN single point in our DFT code (72 atoms): 121 s on 16 vCPUs (AMD EPYC)."]}